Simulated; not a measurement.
{"formula": "NpI3", "space_group": "Cmcm", "property": "magnetic ordering temperature, exchange couplings and magnons", "method": {"name": "r²SCAN+rVV10 fit to collinear orders' energies, with a classical Monte Carlo", "program": "The DFT code and UppASD 6.0.2", "known_error": "Our tests had too few crystals with such spins to give its error."}, "notes": ["The couplings are from the energies of collinear orders, with the relaxed crystal held. 15 runs were made, in cells of up to 32 atoms. The k-meshes have 12 to 48 points. The order's distortion, which is averaged out of the structure, is left out of these runs too. It lowers the calculated order, so the model can understate that order's stability and its ordering temperature.", "The Curie–Weiss temperature is much rougher than an ordering temperature, and can have the wrong sign where couplings compete.", "With the same couplings, quantum spins S would have mean-field and Curie–Weiss temperatures (S + 1)/S times as large as these classical ones.", "The remaining notes are on the crystal's structure and ground state.", "A partly filled 5f shell has several states in r²SCAN, and a calculation can end in one that is up to 0.1 eV per atom above the lowest, with another gap and another ranking of the magnetic orders.", "The ground state's moments on neptunium are the spins alone, without the orbital moments that spin–orbit coupling brings. The real moments on neptunium, and their order, may be quite different, or they may vanish.", "r²SCAN puts the filled 5f levels of neptunium too high and the empty ones too low, so the real gap may be much wider than r²SCAN's, as it was by 1.5 to 2 eV in our tests of three dioxides.", "With spin–orbit coupling a gap in r²SCAN+rVV10 is usually too narrow, so it needn't be nearer the real one than the gap without.", "r²SCAN+rVV10 can choose the wrong magnetic order, or give one to a crystal that really has none."], "caution": "Some of these results are doubtful; see the notes after them.", "values": {"neel_temperature_K": null}, "structure": {"cell": {"a": 4.316, "b": 14.059, "c": 9.961}, "sites": [["Np", "4c", 0, 0.2406, 0.25], ["I", "4c", 0, 0.5789, 0.25], ["I", "8f", 0, 0.146, 0.5659]], "relaxed_in": "r²SCAN+rVV10", "starting_structure": "a calculated one from the Materials Project"}, "ground_state": {"method": "r²SCAN+rVV10", "program": "dft", "energy_above_hull_meV_per_atom": 0, "magnetic_order": "antiferromagnetic"}, "notes_on_the_results": {"notes": ["The fit is too poor for any of the figures below to be given as a value. Such a misfit comes from couplings of more than two spins, from orbitals that are filled differently in different orders, or from longer couplings than could be fitted.", "They are fitted to E = −Σ J e·e over pairs of unit vectors, so a positive J favours parallel spins. There are 6 couplings, out to 8.6 Å, which take in those of longer bonds. Of the couplings, 5 are too small to tell from none, and taken as none. The fit misses the energies by 46 meV per spin, where those energies span 170 meV per spin. The spins are Np 4.0 μB, by the orders' net moments. Spin–orbit coupling is left out, and the functional describes the f moments of Np badly, so what follows may be far from the truth.", "The chief couplings in meV, each with the first atom's number of such neighbours: Np–Np −29.8 (2 at 8.63 Å).", "All of one atom's couplings add up to: Np −59.7 meV.", "Cooled in UppASD, the model ends in a spiral or canted state, 60 meV per spin below this order. In that state the Np–Np pairs at 8.63 Å that are parallel in this order have a mean cosine of −1.00. The gain is under twice what the fit misses its own energies by, so it doesn't show which state is really lower.", "In a classical Monte Carlo (UppASD) it is disordered even at a twenty-fifth of the 217 K of mean field, so no ordering temperature or magnons are given. Its couplings of over a twentieth of the strongest join the spins only into chains. The Curie–Weiss temperature is −231 K.", "The remaining notes are on the crystal's structure and ground state.", "In its magnetic order, a distortion strains the crystal by up to 0.2% and shifts atoms by up to 0.01 Å, which is averaged out in the structure that is given.", "The ground state's band edges weren't searched for again with spin–orbit coupling, so its gap with that may be too wide."]}, "run_times": {"this_property": ["r²SCAN+rVV10 single point, 9 runs (spin-polarised): from 42 s (16 atoms, 20 k-points) to 5.1 min (32 atoms, 12 k-points) on 16 vCPUs, summing to 20 min.", "r²SCAN+rVV10 single point, 6 runs (spin-polarised): from 55 s (8 atoms, 48 k-points) to 2.1 min (16 atoms, 24 k-points) on 4 vCPUs (AMD EPYC), summing to 9.1 min.", "UppASD, classical Heisenberg Monte Carlo temperature scan with the model's ground state (4 spins and 4 couplings per cell, supercells of some thousands of spins): 18 s on 16 vCPUs (AMD EPYC).", "Together these used 6.1 vCPU-hours."]}}